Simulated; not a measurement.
{"material": "amorphous Mg₀.₈P₀.₂O₁.₃ on InAs", "family": "amorphous insulators on silicon, germanium and other cubic channels", "design": {"channel": "InAs", "host": "Mg", "guest": "P", "share": 0.2, "nitrogen": 0}, "what": "one periodic stack of amorphous Mg₀.₈P₀.₂O₁.₃ and InAs(001), with two interfaces", "formula": "In48Mg64As40O116P16", "method": "A stack is periodic, with two abrupt interfaces on InAs(001), and has no native oxide, interlayer, hydrogen or fixed charge. Both of the channel's faces end in In. The insulator has just enough extra anions to take the electrons of the faces' cut bonds. The insulator was melted and quenched between the faces by the learned potential PET-MAD, with every mass set to 25 u, under restraints that keep the channel whole, its back bonds free of anions, the anions apart and the film unpolarised. Then r²SCAN relaxed it for up to about eight steps at one k-point, with the channel's inner planes held, and lined up the two sides by the potentials at their atoms. The insulator's edges are medians over 6 cells of the glass alone, which PET-MAD quenched and r²SCAN relaxed. They are from PBE0 with 1/ε∞ of exact exchange, in one snapshot of PET-MAD's zero-point and 300 K vibrations. The channel's edges are HSE06's at r²SCAN's lattice, with the valence edge raised as spin–orbit coupling raises r²SCAN's. The code is our DFT code, but for the channel's lattice and spin–orbit shift and the glass's ε∞, which are VASP's.", "check_against_measurements": {"summary": "This method failed its check, against internal photoemission from one group on 12 channels and photoemission from seven groups on silicon. Between channels, a change in the insulator's conduction edge over the channel's valence edge was 0.68 eV off (root mean square), where 0.5 was allowed and predicting no change gives 0.70. A change of insulator was 0.69 eV off for electrons, against 0.64, and 0.87 for holes, against 0.92. Without silica, both were about twice as far off as predicting no change. Against internal photoemission, the conduction edges of insulators other than silica lay 0.5 eV too low on silicon, on average, and 0.5 eV too high on germanium. Barriers for holes were 0.7 eV too high on average, and Al₂O₃'s and HfO₂'s on silicon 0.9 to 2.3 eV too high. Nine of the alloy channels weren't compared, SiGe among them. The channel's gap, which the barrier for electrons subtracts, is unchecked, as are the density, the permittivity and the bonds.", "properties": {}}, "caveats": ["The potential feels no long-range field, and it sets where the ions near the interface end up, and so the interface's dipole. Melting eight pairs again in r²SCAN moved their mean barriers by up to 0.7 eV, and the standard errors leave that out.", "A stack has a gap if r²SCAN gives it over 0.3 eV at its one k-point. The others are averaged in, and the mean is unsound if they are the majority.", "By our own rule, a cell is partly crystallised if its cations' strongest Bragg peak is over half a perfect crystal's. Glassy ones have 0.15 to 0.4 of it, and some lie between.", "The hybrid's gaps of these glasses can miss those of real films by about 2 eV either way. Silica's is 9.9 eV against a measured 8.9 (Afanas'ev and Stesmans, 2000)."], "this_stack": {"electron_barrier_ev": 3.484, "hole_barrier_ev": 3.151, "r2scan_gap_at_one_k_point_ev": 1.179}, "mean_of_all_stacks": {"electron_barrier_ev": 3.631, "hole_barrier_ev": 3.005, "percent_with_a_gap": 100.0}, "partly_crystallised": false, "strongest_bragg_peak_of_the_cations": 0.211, "mean_atom_of_the_channel_faces": {"bonds_to_insulator_anions": 2.25, "bonds_to_insulator_cations": 0.5, "bonds_along_the_face": 0.0, "share_with_under_four_bonds": 0.062}, "largest_force_left_ev_angstrom": 0.093, "quench_ps": 13.8, "structure_from_learned_potential": {"lattice_angstrom": [[12.219, 0.0, 0.0], [0.0, 12.219, 0.0], [0.0, 0.0, 33.452]], "sites_fractional": [["In", 0.9988, 0.9992, 0.4432], ["In", 0.2956, 0.2996, 0.4617], ["In", 0.0157, 0.5081, 0.4649], ["In", 0.3195, 0.7629, 0.4651], ["In", 0.5052, 0.0039, 0.4593], ["In", 0.7175, 0.2362, 0.455], ["In", 0.5105, 0.4999, 0.4458], ["In", 0.7513, 0.7185, 0.4606], ["As", 0.1324, 0.3813, 0.4167], ["As", 0.3724, 0.1341, 0.4148], ["As", 0.1423, 0.8645, 0.4161], ["As", 0.3814, 0.6341, 0.4065], ["As", 0.6317, 0.3723, 0.4034], ["As", 0.8708, 0.139, 0.4098], ["As", 0.6355, 0.8701, 0.4173], ["As", 0.8907, 0.6227, 0.4129], ["In", 0.0087, 0.2592, 0.3657], ["In", 0.2509, 0.0055, 0.3678], ["In", 0.0073, 0.7556, 0.3661], ["In", 0.2486, 0.5019, 0.3654], ["In", 0.4946, 0.2451, 0.3646], ["In", 0.7501, 0.9986, 0.3658], ["In", 0.5101, 0.7599, 0.3644], ["In", 0.7595, 0.507, 0.3643], ["As", 0.125, 0.125, 0.3196], ["As", 0.375, 0.375, 0.3196], ["As", 0.125, 0.625, 0.3196], ["As", 0.375, 0.875, 0.3196], ["As", 0.625, 0.125, 0.3196], ["As", 0.875, 0.375, 0.3196], ["As", 0.625, 0.625, 0.3196], ["As", 0.875, 0.875, 0.3196], ["In", 0.0, 0.0, 0.2739], ["In", 0.25, 0.25, 0.2739], ["In", 0.0, 0.5, 0.2739], ["In", 0.25, 0.75, 0.2739], ["In", 0.5, 0.0, 0.2739], ["In", 0.75, 0.25, 0.2739], ["In", 0.5, 0.5, 0.2739], ["In", 0.75, 0.75, 0.2739], ["As", 0.125, 0.375, 0.2283], ["As", 0.375, 0.125, 0.2283], ["As", 0.125, 0.875, 0.2283], ["As", 0.375, 0.625, 0.2283], ["As", 0.625, 0.375, 0.2283], ["As", 0.875, 0.125, 0.2283], ["As", 0.625, 0.875, 0.2283], ["As", 0.875, 0.625, 0.2283], ["In", 0.0, 0.25, 0.1826], ["In", 0.25, 0.0, 0.1826], ["In", 0.0, 0.75, 0.1826], ["In", 0.25, 0.5, 0.1826], ["In", 0.5, 0.25, 0.1826], ["In", 0.75, 0.0, 0.1826], ["In", 0.5, 0.75, 0.1826], ["In", 0.75, 0.5, 0.1826], ["As", 0.125, 0.125, 0.137], ["As", 0.375, 0.375, 0.137], ["As", 0.125, 0.625, 0.137], ["As", 0.375, 0.875, 0.137], ["As", 0.625, 0.125, 0.137], ["As", 0.875, 0.375, 0.137], ["As", 0.625, 0.625, 0.137], ["As", 0.875, 0.875, 0.137], ["In", 0.9913, 0.0095, 0.0894], ["In", 0.2517, 0.2491, 0.0885], ["In", 0.0023, 0.495, 0.0907], ["In", 0.2451, 0.7586, 0.0928], ["In", 0.499, 0.0013, 0.0861], ["In", 0.7471, 0.2552, 0.0911], ["In", 0.4902, 0.5112, 0.0949], ["In", 0.7486, 0.7557, 0.0906], ["As", 0.1477, 0.3989, 0.0415], ["As", 0.3649, 0.1246, 0.0361], ["As", 0.1185, 0.876, 0.0447], ["As", 0.3737, 0.6384, 0.0503], ["As", 0.6231, 0.3973, 0.0523], ["As", 0.8772, 0.1468, 0.042], ["As", 0.6324, 0.875, 0.0397], ["As", 0.8771, 0.6249, 0.0455], ["In", 0.0358, 0.266, 0.999], ["In", 0.2067, 0.9998, 0.9885], ["In", 0.0309, 0.7154, 0.0024], ["In", 0.2771, 0.5308, 0.9903], ["In", 0.4817, 0.2938, 0.008], ["In", 0.7541, 0.0155, 0.995], ["In", 0.4903, 0.7417, 0.9951], ["In", 0.7219, 0.5386, 0.0022], ["P", 0.6907, 0.3314, 0.9459], ["O", 0.8351, 0.4273, 0.6608], ["P", 0.5023, 0.4349, 0.7436], ["O", 0.9348, 0.7905, 0.9577], ["O", 0.4048, 0.909, 0.7555], ["Mg", 0.5516, 0.3377, 0.8736], ["O", 0.5814, 0.0015, 0.7771], ["P", 0.5815, 0.5094, 0.5875], ["O", 0.8211, 0.1001, 0.6906], ["O", 0.2241, 0.2572, 0.517], ["O", 0.7513, 0.2531, 0.6389], ["O", 0.4762, 0.7844, 0.6319], ["Mg", 0.6449, 0.3088, 0.7986], ["Mg", 0.3614, 0.6342, 0.7631], ["Mg", 0.2324, 0.1006, 0.6344], ["P", 0.1214, 0.1167, 0.8638], ["Mg", 0.5271, 0.832, 0.8652], ["O", 0.1742, 0.2249, 0.8755], ["Mg", 0.4549, 0.0821, 0.6832], ["Mg", 0.9359, 0.0245, 0.8246], ["Mg", 0.7415, 0.9806, 0.9001], ["Mg", 0.8901, 0.8817, 0.752], ["Mg", 0.3054, 0.5382, 0.694], ["O", 0.3807, 0.6553, 0.9555], ["Mg", 0.6402, 0.9198, 0.5673], ["Mg", 0.1506, 0.4241, 0.7566], ["O", 0.4492, 0.0061, 0.9077], ["Mg", 0.766, 0.4313, 0.72], ["O", 0.823, 0.7281, 0.5162], ["Mg", 0.964, 0.1298, 0.9379], ["O", 0.4246, 0.5166, 0.8872], ["O", 0.029, 0.0756, 0.6908], ["O", 0.8545, 0.0286, 0.7737], ["Mg", 0.7263, 0.9788, 0.8108], ["O", 0.2628, 0.4281, 0.8479], ["Mg", 0.3395, 0.8656, 0.6336], ["Mg", 0.9892, 0.5283, 0.6817], ["Mg", 0.846, 0.1632, 0.7438], ["Mg", 0.3354, 0.5346, 0.5257], ["O", 0.646, 0.5806, 0.4777], ["O", 0.6196, 0.0034, 0.9478], ["O", 0.6769, 0.5437, 0.558], ["O", 0.0974, 0.3017, 0.5757], ["O", 0.1516, 0.6408, 0.9695], ["Mg", 0.119, 0.367, 0.9006], ["O", 0.2519, 0.4401, 0.9216], ["O", 0.372, 0.857, 0.85], ["Mg", 0.4415, 0.7488, 0.5748], ["P", 0.2189, 0.3067, 0.5595], ["Mg", 0.9198, 0.3251, 0.7928], ["O", 0.9079, 0.1304, 0.5533], ["O", 0.0315, 0.9017, 0.8349], ["Mg", 0.7682, 0.2108, 0.8618], ["Mg", 0.1288, 0.6946, 0.765], ["O", 0.029, 0.62, 0.5538], ["Mg", 0.7449, 0.6951, 0.5676], ["O", 0.6185, 0.2132, 0.8447], ["P", 0.8565, 0.0358, 0.5288], ["Mg", 0.0613, 0.8909, 0.8945], ["O", 0.8067, 0.944, 0.554], ["Mg", 0.9464, 0.8202, 0.5347], ["O", 0.4779, 0.5676, 0.5695], ["Mg", 0.8582, 0.6428, 0.7621], ["O", 0.2016, 0.8954, 0.932], ["Mg", 0.022, 0.1469, 0.5969], ["O", 0.3835, 0.6669, 0.8216], ["O", 0.1892, 0.7941, 0.7134], ["O", 0.3275, 0.9975, 0.6636], ["O", 0.2312, 0.7842, 0.8024], ["Mg", 0.5929, 0.2542, 0.616], ["O", 0.5748, 0.1569, 0.4707], ["Mg", 0.7602, 0.6198, 0.6628], ["Mg", 0.3067, 0.9548, 0.8927], ["Mg", 0.0532, 0.2412, 0.6966], ["O", 0.1941, 0.2338, 0.663], ["O", 0.8602, 0.3614, 0.5889], ["O", 0.7754, 0.8229, 0.9109], ["Mg", 0.511, 0.5646, 0.8371], ["O", 0.4349, 0.6358, 0.7111], ["Mg", 0.6801, 0.7415, 0.8097], ["O", 0.0158, 0.4736, 0.8726], ["Mg", 0.2478, 0.7281, 0.935], ["O", 0.806, 0.8298, 0.8027], ["O", 0.9226, 0.4592, 0.512], ["O", 0.1558, 0.6022, 0.494], ["O", 0.9931, 0.231, 0.7519], ["O", 0.7777, 0.4135, 0.9625], ["O", 0.0427, 0.0642, 0.8939], ["O", 0.8385, 0.0384, 0.9438], ["O", 0.8125, 0.063, 0.8555], ["P", 0.8516, 0.3276, 0.6339], ["Mg", 0.952, 0.7642, 0.8255], ["Mg", 0.759, 0.4742, 0.511], ["Mg", 0.8604, 0.8666, 0.6236], ["O", 0.8276, 0.6964, 0.6177], ["Mg", 0.5258, 0.0841, 0.8498], ["O", 0.0784, 0.4081, 0.7021], ["O", 0.5771, 0.799, 0.7643], ["Mg", 0.3011, 0.2666, 0.8338], ["O", 0.6721, 0.1555, 0.5785], ["Mg", 0.9885, 0.6744, 0.6109], ["O", 0.8366, 0.3514, 0.8435], ["Mg", 0.4885, 0.5261, 0.944], ["O", 0.5418, 0.8248, 0.9237], ["Mg", 0.3652, 0.0551, 0.7803], ["O", 0.3938, 0.1396, 0.8256], ["Mg", 0.7525, 0.5003, 0.8257], ["O", 0.7249, 0.3195, 0.5081], ["O", 0.2093, 0.0286, 0.8557], ["O", 0.1756, 0.8375, 0.6409], ["P", 0.1608, 0.7461, 0.6719], ["O", 0.0914, 0.1181, 0.9747], ["O", 0.8937, 0.5806, 0.8239], ["O", 0.2323, 0.2885, 0.7768], ["O", 0.3626, 0.9194, 0.4794], ["O", 0.0287, 0.4438, 0.7976], ["O", 0.4762, 0.2078, 0.6488], ["P", 0.8751, 0.748, 0.9202], ["Mg", 0.3641, 0.2676, 0.7448], ["O", 0.3892, 0.4318, 0.4823], ["O", 0.2967, 0.2471, 0.5879], ["O", 0.2214, 0.5696, 0.7466], ["Mg", 0.8851, 0.3864, 0.9032], ["P", 0.1326, 0.666, 0.5338], ["O", 0.3945, 0.3176, 0.884], ["Mg", 0.1284, 0.1643, 0.7721], ["O", 0.0458, 0.6931, 0.6697], ["O", 0.3998, 0.412, 0.7173], ["O", 0.9104, 0.0346, 0.63], ["P", 0.3322, 0.4292, 0.886], ["O", 0.9976, 0.2998, 0.9341], ["Mg", 0.7902, 0.2496, 0.5536], ["P", 0.5125, 0.9414, 0.9405], ["O", 0.6083, 0.5576, 0.6286], ["P", 0.0116, 0.5311, 0.8313], ["O", 0.6216, 0.9529, 0.8556], ["Mg", 0.609, 0.849, 0.6615], ["O", 0.5323, 0.9959, 0.5302], ["O", 0.9611, 0.7598, 0.8866], ["O", 0.9475, 0.9743, 0.5038], ["O", 0.7615, 0.2707, 0.9149], ["O", 0.4125, 0.4255, 0.9797], ["Mg", 0.3449, 0.2997, 0.6435], ["O", 0.2821, 0.4455, 0.6453], ["O", 0.852, 0.5691, 0.7112], ["O", 0.0524, 0.5101, 0.6212], ["O", 0.4369, 0.9168, 0.9759], ["O", 0.8231, 0.6339, 0.9226], ["Mg", 0.1325, 0.3773, 0.6467], ["O", 0.2437, 0.6571, 0.6578], ["O", 0.4063, 0.6779, 0.5091], ["O", 0.6018, 0.7666, 0.5558], ["O", 0.2318, 0.6459, 0.5618], ["O", 0.6035, 0.6906, 0.8582], ["O", 0.3233, 0.8667, 0.5755], ["O", 0.2404, 0.7223, 0.8758], ["P", 0.304, 0.7521, 0.8387], ["O", 0.2436, 0.4317, 0.5579], ["O", 0.9006, 0.9086, 0.6887], ["Mg", 0.3799, 0.9564, 0.5353], ["Mg", 0.6119, 0.1312, 0.5261], ["O", 0.7095, 0.6071, 0.7802], ["O", 0.6358, 0.2515, 0.9744], ["O", 0.6497, 0.7099, 0.6867], ["O", 0.0859, 0.6275, 0.8236], ["O", 0.3794, 0.1226, 0.7295], ["O", 0.6985, 0.9312, 0.624], ["Mg", 0.2724, 0.9609, 0.718], ["O", 0.6114, 0.4384, 0.8344], ["P", 0.9201, 0.0297, 0.6771], ["O", 0.6049, 0.4697, 0.7197], ["Mg", 0.5598, 0.6474, 0.5209], ["O", 0.9899, 0.8278, 0.5902], ["Mg", 0.7502, 0.0851, 0.6269], ["O", 0.5537, 0.9411, 0.7058], ["Mg", 0.5957, 0.6458, 0.7372], ["Mg", 0.1644, 0.9299, 0.8082], ["Mg", 0.5118, 0.6549, 0.6622], ["O", 0.1164, 0.7884, 0.5248], ["O", 0.9602, 0.2668, 0.6433], ["Mg", 0.9968, 0.4473, 0.5671], ["O", 0.5175, 0.3226, 0.7639], ["O", 0.1409, 0.0475, 0.5926], ["Mg", 0.1412, 0.8912, 0.5857], ["O", 0.6018, 0.4007, 0.9246], ["O", 0.7773, 0.3121, 0.7606], ["Mg", 0.2164, 0.55, 0.6098], ["O", 0.2034, 0.0235, 0.766], ["O", 0.6091, 0.6243, 0.9653], ["Mg", 0.6632, 0.7022, 0.9156], ["O", 0.5673, 0.3874, 0.5874], ["O", 0.7692, 0.0887, 0.5025], ["O", 0.4796, 0.5243, 0.7754], ["O", 0.9784, 0.7487, 0.7642], ["P", 0.531, 0.9123, 0.7506], ["O", 0.0562, 0.1369, 0.8249]]}, "structure_after_r2scan": {"lattice_angstrom": [[12.219, 0.0, 0.0], [0.0, 12.219, 0.0], [0.0, 0.0, 33.452]], "sites_fractional": [["In", 0.9892, 0.9852, 0.4444], ["In", 0.2944, 0.283, 0.4588], ["In", 0.0065, 0.4801, 0.4647], ["In", 0.2903, 0.7561, 0.4732], ["In", 0.4903, 0.9811, 0.4632], ["In", 0.704, 0.215, 0.455], ["In", 0.5008, 0.4886, 0.443], ["In", 0.7382, 0.6987, 0.4601], ["As", 0.1307, 0.369, 0.4148], ["As", 0.3719, 0.1193, 0.414], ["As", 0.1361, 0.8572, 0.416], ["As", 0.369, 0.634, 0.4112], ["As", 0.6285, 0.3614, 0.4038], ["As", 0.8661, 0.1293, 0.4114], ["As", 0.6273, 0.858, 0.4191], ["As", 0.8876, 0.6104, 0.414], ["In", 0.0028, 0.2521, 0.3657], ["In", 0.2449, 0.9993, 0.3674], ["In", 0.0005, 0.7484, 0.3664], ["In", 0.2464, 0.5006, 0.3665], ["In", 0.4892, 0.2385, 0.3642], ["In", 0.7428, 0.9909, 0.367], ["In", 0.501, 0.7514, 0.366], ["In", 0.7543, 0.5007, 0.3649], ["As", 0.125, 0.125, 0.3196], ["As", 0.375, 0.375, 0.3196], ["As", 0.125, 0.625, 0.3196], ["As", 0.375, 0.875, 0.3196], ["As", 0.625, 0.125, 0.3196], ["As", 0.875, 0.375, 0.3196], ["As", 0.625, 0.625, 0.3196], ["As", 0.875, 0.875, 0.3196], ["In", 0.0, 0.0, 0.2739], ["In", 0.25, 0.25, 0.2739], ["In", 0.0, 0.5, 0.2739], ["In", 0.25, 0.75, 0.2739], ["In", 0.5, 0.0, 0.2739], ["In", 0.75, 0.25, 0.2739], ["In", 0.5, 0.5, 0.2739], ["In", 0.75, 0.75, 0.2739], ["As", 0.125, 0.375, 0.2283], ["As", 0.375, 0.125, 0.2283], ["As", 0.125, 0.875, 0.2283], ["As", 0.375, 0.625, 0.2283], ["As", 0.625, 0.375, 0.2283], ["As", 0.875, 0.125, 0.2283], ["As", 0.625, 0.875, 0.2283], ["As", 0.875, 0.625, 0.2283], ["In", 0.0, 0.25, 0.1826], ["In", 0.25, 0.0, 0.1826], ["In", 0.0, 0.75, 0.1826], ["In", 0.25, 0.5, 0.1826], ["In", 0.5, 0.25, 0.1826], ["In", 0.75, 0.0, 0.1826], ["In", 0.5, 0.75, 0.1826], ["In", 0.75, 0.5, 0.1826], ["As", 0.125, 0.125, 0.137], ["As", 0.375, 0.375, 0.137], ["As", 0.125, 0.625, 0.137], ["As", 0.375, 0.875, 0.137], ["As", 0.625, 0.125, 0.137], ["As", 0.875, 0.375, 0.137], ["As", 0.625, 0.625, 0.137], ["As", 0.875, 0.875, 0.137], ["In", 0.993, 0.0075, 0.0886], ["In", 0.2543, 0.245, 0.0876], ["In", 0.0047, 0.4906, 0.09], ["In", 0.2475, 0.7562, 0.0922], ["In", 0.4988, 0.9986, 0.0859], ["In", 0.7473, 0.2563, 0.0902], ["In", 0.4965, 0.5054, 0.0936], ["In", 0.7497, 0.7525, 0.0903], ["As", 0.1433, 0.388, 0.0403], ["As", 0.3662, 0.1175, 0.036], ["As", 0.1241, 0.876, 0.0445], ["As", 0.3688, 0.6268, 0.0506], ["As", 0.6343, 0.4023, 0.0492], ["As", 0.8741, 0.1401, 0.0419], ["As", 0.625, 0.8634, 0.0403], ["As", 0.8771, 0.619, 0.0457], ["In", 0.0338, 0.2484, 0.9977], ["In", 0.2131, 0.983, 0.9835], ["In", 0.0325, 0.7143, 0.0047], ["In", 0.2713, 0.5187, 0.99], ["In", 0.4864, 0.2872, 0.0115], ["In", 0.7429, 0.0072, 0.998], ["In", 0.4835, 0.7232, 0.9941], ["In", 0.7388, 0.54, 0.9929], ["P", 0.6876, 0.3129, 0.9468], ["O", 0.8357, 0.3814, 0.6628], ["P", 0.4853, 0.4085, 0.746], ["O", 0.927, 0.7848, 0.9616], ["O", 0.3891, 0.8685, 0.7572], ["Mg", 0.5433, 0.3195, 0.8757], ["O", 0.5662, 0.9561, 0.7794], ["P", 0.5742, 0.4765, 0.5858], ["O", 0.8254, 0.0705, 0.692], ["O", 0.2157, 0.2396, 0.5123], ["O", 0.745, 0.2144, 0.6396], ["O", 0.4562, 0.7581, 0.6299], ["Mg", 0.6307, 0.2834, 0.7993], ["Mg", 0.3457, 0.6093, 0.7625], ["Mg", 0.176, 0.0457, 0.6536], ["P", 0.099, 0.0798, 0.863], ["Mg", 0.5145, 0.8076, 0.8645], ["O", 0.1641, 0.1793, 0.8767], ["Mg", 0.4342, 0.0502, 0.687], ["Mg", 0.9147, 0.9966, 0.8283], ["Mg", 0.7296, 0.9602, 0.904], ["Mg", 0.8782, 0.855, 0.7589], ["Mg", 0.2909, 0.5029, 0.694], ["O", 0.3753, 0.6359, 0.9535], ["Mg", 0.6239, 0.8971, 0.5674], ["Mg", 0.1352, 0.3914, 0.757], ["O", 0.439, 0.9948, 0.9112], ["Mg", 0.7494, 0.3997, 0.7173], ["O", 0.8145, 0.7013, 0.5147], ["Mg", 0.9593, 0.1006, 0.9398], ["O", 0.4137, 0.4784, 0.8877], ["O", 0.0314, 0.0397, 0.6873], ["O", 0.8338, 0.0029, 0.7779], ["Mg", 0.7066, 0.9492, 0.8139], ["O", 0.2462, 0.3832, 0.8525], ["Mg", 0.3242, 0.8445, 0.6345], ["Mg", 0.9694, 0.4925, 0.6778], ["Mg", 0.8294, 0.1315, 0.7451], ["Mg", 0.3276, 0.5089, 0.5246], ["O", 0.6338, 0.5617, 0.4781], ["O", 0.6089, 0.9813, 0.9505], ["O", 0.6712, 0.5138, 0.5576], ["O", 0.0909, 0.2731, 0.5714], ["O", 0.1517, 0.6389, 0.9713], ["Mg", 0.1146, 0.3317, 0.8992], ["O", 0.2465, 0.3998, 0.9253], ["O", 0.3612, 0.8313, 0.8484], ["Mg", 0.4212, 0.7353, 0.5712], ["P", 0.2127, 0.2832, 0.5557], ["Mg", 0.9058, 0.2933, 0.792], ["O", 0.9009, 0.0954, 0.5541], ["O", 0.0047, 0.8667, 0.8313], ["Mg", 0.7515, 0.1853, 0.8622], ["Mg", 0.1101, 0.6543, 0.7673], ["O", 0.0174, 0.5958, 0.5498], ["Mg", 0.731, 0.6687, 0.5639], ["O", 0.5999, 0.1911, 0.8462], ["P", 0.846, 0.0014, 0.5297], ["Mg", 0.0737, 0.8542, 0.8879], ["O", 0.7953, 0.9133, 0.5566], ["Mg", 0.9497, 0.778, 0.5288], ["O", 0.4706, 0.528, 0.5658], ["Mg", 0.8415, 0.6164, 0.7543], ["O", 0.2089, 0.8872, 0.9291], ["Mg", 0.025, 0.129, 0.5922], ["O", 0.3597, 0.6367, 0.8246], ["O", 0.1693, 0.7504, 0.7144], ["O", 0.304, 0.9603, 0.6727], ["O", 0.2156, 0.7576, 0.8007], ["Mg", 0.5819, 0.2177, 0.617], ["O", 0.5642, 0.134, 0.4717], ["Mg", 0.7417, 0.6016, 0.6583], ["Mg", 0.3094, 0.9641, 0.8811], ["Mg", 0.0339, 0.2109, 0.6962], ["O", 0.1822, 0.2016, 0.6657], ["O", 0.852, 0.3254, 0.5892], ["O", 0.7695, 0.8033, 0.9124], ["Mg", 0.4949, 0.5389, 0.8377], ["O", 0.4172, 0.6049, 0.7094], ["Mg", 0.6645, 0.706, 0.8075], ["O", 0.0088, 0.4357, 0.8727], ["Mg", 0.2483, 0.722, 0.9345], ["O", 0.7855, 0.8009, 0.8062], ["O", 0.9108, 0.4287, 0.511], ["O", 0.1565, 0.5523, 0.4965], ["O", 0.9792, 0.1979, 0.7515], ["O", 0.7786, 0.3953, 0.9601], ["O", 0.0186, 0.0304, 0.8929], ["O", 0.8264, 0.0219, 0.947], ["O", 0.7933, 0.0384, 0.8584], ["P", 0.846, 0.2867, 0.6336], ["Mg", 0.9265, 0.7267, 0.8282], ["Mg", 0.7467, 0.4448, 0.5099], ["Mg", 0.8465, 0.8394, 0.6115], ["O", 0.8166, 0.6722, 0.6133], ["Mg", 0.5139, 0.0619, 0.8569], ["O", 0.0624, 0.3778, 0.7021], ["O", 0.5588, 0.7569, 0.7638], ["Mg", 0.2894, 0.2243, 0.836], ["O", 0.6647, 0.1212, 0.5794], ["Mg", 0.9783, 0.6458, 0.6078], ["O", 0.8241, 0.3206, 0.8425], ["Mg", 0.4826, 0.5073, 0.944], ["O", 0.5276, 0.8071, 0.9239], ["Mg", 0.3546, 0.0172, 0.7829], ["O", 0.3653, 0.0774, 0.8365], ["Mg", 0.7438, 0.4703, 0.8239], ["O", 0.7129, 0.2889, 0.5099], ["O", 0.1742, 0.9815, 0.8532], ["O", 0.1625, 0.8039, 0.6427], ["P", 0.1431, 0.7081, 0.6716], ["O", 0.0906, 0.0987, 0.9753], ["O", 0.8808, 0.5528, 0.8314], ["O", 0.2196, 0.2524, 0.7791], ["O", 0.3405, 0.9137, 0.4844], ["O", 0.0076, 0.4177, 0.7967], ["O", 0.4625, 0.1681, 0.649], ["P", 0.8705, 0.7342, 0.9252], ["Mg", 0.3485, 0.2401, 0.7446], ["O", 0.3866, 0.4135, 0.4809], ["O", 0.2922, 0.2213, 0.5819], ["O", 0.208, 0.5348, 0.7482], ["Mg", 0.8801, 0.3532, 0.9015], ["P", 0.1283, 0.629, 0.5321], ["O", 0.3881, 0.2794, 0.8857], ["Mg", 0.1146, 0.1307, 0.7715], ["O", 0.0269, 0.6603, 0.6677], ["O", 0.3829, 0.3847, 0.7204], ["O", 0.8976, 0.981, 0.6336], ["P", 0.3229, 0.3892, 0.8888], ["O", 0.9918, 0.2705, 0.9336], ["Mg", 0.7812, 0.2156, 0.5539], ["P", 0.5008, 0.9231, 0.9418], ["O", 0.5946, 0.5307, 0.6267], ["P", 0.9978, 0.4997, 0.8327], ["O", 0.6062, 0.9319, 0.8601], ["Mg", 0.5906, 0.8202, 0.6602], ["O", 0.5142, 0.9781, 0.533], ["O", 0.9548, 0.7335, 0.891], ["O", 0.9351, 0.9393, 0.504], ["O", 0.7501, 0.2485, 0.9147], ["O", 0.4099, 0.4151, 0.9832], ["Mg", 0.3272, 0.2526, 0.6393], ["O", 0.2727, 0.4072, 0.6449], ["O", 0.8298, 0.5415, 0.7048], ["O", 0.041, 0.4764, 0.6189], ["O", 0.4265, 0.8968, 0.9777], ["O", 0.8176, 0.6206, 0.9332], ["Mg", 0.124, 0.346, 0.6483], ["O", 0.2238, 0.6178, 0.658], ["O", 0.3875, 0.6646, 0.5133], ["O", 0.588, 0.7429, 0.5547], ["O", 0.2181, 0.6201, 0.5642], ["O", 0.5895, 0.6658, 0.8582], ["O", 0.3034, 0.852, 0.5764], ["O", 0.2139, 0.7165, 0.8752], ["P", 0.2861, 0.731, 0.8383], ["O", 0.2346, 0.4082, 0.5571], ["O", 0.9028, 0.8795, 0.7002], ["Mg", 0.3569, 0.9583, 0.5402], ["Mg", 0.602, 0.1096, 0.5268], ["O", 0.7032, 0.5742, 0.7782], ["O", 0.6388, 0.2359, 0.9777], ["O", 0.6295, 0.681, 0.6847], ["O", 0.0758, 0.5932, 0.8255], ["O", 0.3934, 0.0988, 0.7376], ["O", 0.6818, 0.9007, 0.6236], ["Mg", 0.2546, 0.8951, 0.7228], ["O", 0.6013, 0.4164, 0.8355], ["P", 0.917, 0.9896, 0.6796], ["O", 0.5881, 0.4366, 0.7213], ["Mg", 0.5419, 0.6235, 0.5206], ["O", 0.988, 0.7963, 0.5844], ["Mg", 0.7438, 0.0489, 0.628], ["O", 0.5362, 0.9039, 0.7069], ["Mg", 0.5794, 0.6116, 0.7347], ["Mg", 0.1346, 0.8951, 0.8035], ["Mg", 0.4918, 0.6262, 0.6595], ["O", 0.1211, 0.7472, 0.515], ["O", 0.9555, 0.2246, 0.6405], ["Mg", 0.9856, 0.4135, 0.5656], ["O", 0.4968, 0.3005, 0.7692], ["O", 0.1308, 0.0197, 0.5993], ["Mg", 0.1322, 0.8671, 0.5881], ["O", 0.5946, 0.3808, 0.9273], ["O", 0.7622, 0.284, 0.7605], ["Mg", 0.2077, 0.513, 0.6089], ["O", 0.1916, 0.9902, 0.7647], ["O", 0.6021, 0.6107, 0.9638], ["Mg", 0.6538, 0.6882, 0.9145], ["O", 0.5676, 0.3539, 0.5885], ["O", 0.7584, 0.0549, 0.5041], ["O", 0.4673, 0.5043, 0.776], ["O", 0.9602, 0.712, 0.7669], ["P", 0.5154, 0.8723, 0.7512], ["O", 0.0362, 0.1093, 0.8246]]}, "definitions": "The barrier for holes is the channel's valence edge less the insulator's, and that for electrons is the insulator's conduction edge less the channel's. By our own rule, the glass's valence edge passes over one filled level for every 20 anions, which in oxides usually puts it 0.2 to 0.7 eV under the highest, and with nitrogen can put it further. Its conduction edge passes over up to as many empty levels that are spread over fewer than ten atoms.", "run_times": ["r²SCAN and HSE06 on the channel's crystal in our DFT code (8 atoms): 52 s on 16 vCPUs (AMD EPYC).", "melt, quench and vibrations of the glass with PET-MAD, 6 runs (115 atoms): 2,788 to 2,899 s each on 4 vCPUs (AMD EPYC).", "r²SCAN relaxation of the glass in our DFT code, 6 runs (115 atoms): 151 to 711 s each on 16 vCPUs (AMD EPYC, Intel Xeon).", "levels of the glass in our DFT code, once with HSE06 and twice with dielectric-dependent PBE0, 6 runs (115 atoms): 219 to 520 s each on 16 vCPUs (AMD EPYC, Intel Xeon).", "melt and quench of the insulator on the channel with PET-MAD, 10 runs (284 atoms): 658 to 1,553 s each on 16 vCPUs (AMD EPYC, Intel Xeon).", "r²SCAN relaxation of the stack in our DFT code, 10 runs (284 atoms): 300 to 1,364 s each on 16 vCPUs (AMD EPYC, Intel Xeon)."]}